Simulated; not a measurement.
{"formula": "PbMgCr2O8", "space_group": "P-3m1", "property": "relaxed structure and formation energy", "method": {"name": "r²SCAN", "program": "dft", "known_error": "On oxides and halides in our tests, it missed measured formation enthalpies by 0.07 eV per atom and volumes by 1% on average. Its competing phases and elements may have used any of our builds. Put on one zero, their energies agreed within 0.13 meV per atom in nine of ten, but about one magnetic run in fifty ended in another state."}, "notes": ["A learned potential took the relaxation's first steps, and DFT finished it. No distortion of lower symmetry was looked for, except any that an order of spins or orbitals brings, so the crystal may be unstable against one.", "The values with spin–orbit coupling rest on a further run, with no atom moved. All the others leave it out. In our tests on four compounds of Pb, formation energies lay 0.12 eV per atom below measured enthalpies on average without the coupling, and 0.03 below with it.", "The hull is built from a list of measured and predicted phases of these elements, in the same method. Most of those were relaxed by a learned potential and then loosely by DFT, which in a few left the potential's cell as it was.", "In our tests the cohesive energies of 22 transition metals missed by 0.4 eV per atom on average, and a compound carries its elements' errors in proportion.", "Without spin–orbit coupling, which lowers free atoms of Tl, Pb, Bi and Po, the cohesive energy is too high.", "A label such as O1 counts that element's sites, in the structure's order.", "Our list of phases has no other structure of this formula, so none was compared.", "In a chromate or an alkali metal's vanadate, the gap in r²SCAN can be too wide, as four were by 15 to 23% in our tests.", "With spin–orbit coupling a gap in r²SCAN is usually too narrow, so it needn't be nearer the real one than the gap without."], "values": {"formation_energy_eV_per_atom": -1.998, "energy_above_hull_meV_per_atom": 24, "cohesive_energy_eV_per_atom": 4.85, "band_gap_eV": 2.57, "gap_is_direct": false, "least_direct_gap_eV": 2.58, "density_g_per_cm3": 4.4, "volume_Å3_per_atom": 14.58, "magnetic_order": "none", "formation_energy_with_spin_orbit_eV_per_atom": -1.966, "band_gap_with_spin_orbit_eV": 2.42, "least_direct_gap_with_spin_orbit_eV": 2.43, "dimensions_of_bonding": 3, "is_polar": false, "nearest_neighbours_Å": {"Cr–O": 1.61, "Mg–O": 2.06, "Pb–O": 2.61}, "neighbours": {"Pb": "6 O at 2.61 Å", "Mg": "6 O at 2.06 Å [MgO₆ octahedron, angles 84 to 96°]", "Cr": "4 O (1 at 1.61 and 3 at 1.65 Å) [CrO₄ tetrahedron]", "O1": "1 Cr at 1.61 Å", "O2": "1 Cr at 1.65 Å, 1 Mg at 2.06 Å and 1 Pb at 2.61 Å"}, "shortest_distances_of_other_pairs_Å": {"Pb–Mg": 3.39, "Pb–Cr": 3.52, "Mg–Cr": 3.64}, "lowest_mixture_of_other_formulas": [{"formula": "MgCrO4", "space_group": "Cmcm", "share_of_atoms": 0.5, "formation_energy_eV_per_atom": -2.278, "structure_is_from": "the Materials Project"}, {"formula": "PbCrO4", "space_group": "P2_1/c", "share_of_atoms": 0.5, "formation_energy_eV_per_atom": -1.765, "structure_is_from": "the Materials Project"}], "energy_above_that_mixture_meV_per_atom": 24}, "structure": {"cell": {"a": 5.457, "c": 6.786}, "sites": [["Pb", "1a", 0, 0, 0], ["Mg", "1b", 0, 0, 0.5], ["Cr", "2d", "1/3", "2/3", 0.2308], ["O", "2d", "1/3", "2/3", 0.9932], ["O", "6i", 0.1676, 0.8324, 0.3063]], "relaxed_in": "r²SCAN", "before_relaxation": {"source": "a calculated one from the Alexandria database", "space_group": "P-3m1", "cell": {"a": 5.534, "c": 6.898}, "sites": [["Pb", "1a", 0, 0, 0], ["Mg", "1b", 0, 0, 0.5], ["Cr", "2d", "1/3", "2/3", 0.2317], ["O", "2d", "1/3", "2/3", 0.9944], ["O", "6i", 0.167, 0.833, 0.3065]]}}, "notes_on_the_results": {"notes": ["Through its 6 O, Pb shares faces with 2 Mg, and corners with 6 Cr. Through its 6 O, Mg shares faces with 2 Pb, and corners with 6 Cr. Through its 4 O, Cr shares corners with 3 Pb and 3 Mg.", "The formation energy is relative to fcc Pb, hcp Mg, antiferromagnetic bcc Cr and O₂ molecules.", "No moments survive from a start with parallel spins.", "The band gap is indirect, from Γ to A. The least direct gap lies at A."]}, "run_times": {"relaxation_and_ground_state": ["The learned potential PET-OMat, first guess at the structure, which DFT may not use (12 atoms): 14 s on 4 vCPUs (AMD EPYC).", "r²SCAN single point, 2 runs (12 atoms): 6 s (36 k-points) and 11 s (72 k-points, spin-polarised) on 4 vCPUs (Intel Xeon).", "r²SCAN relaxation (12 atoms, 72 k-points, 6 steps): 13 s on 4 vCPUs (Intel Xeon).", "r²SCAN relaxation (12 atoms, 288 k-points, 2 steps): 8 s on 16 vCPUs (Intel Xeon).", "r²SCAN single point with band energies, 2 runs (12 atoms, 72 k-points): 6 s (bands at 7 k-points) and 11 s (bands at 38 k-points) on 4 vCPUs (Intel Xeon).", "r²SCAN+SOC single point with band energies (12 atoms, 36 k-points, bands at 10 k-points): 14 s on 4 vCPUs (Intel Xeon).", "r²SCAN+SOC single point with band energies (12 atoms, 36 k-points, with a search for the band edges over many further k-points): 13 s on 16 vCPUs (AMD EPYC).", "Together these used 11 vCPU-minutes."]}}